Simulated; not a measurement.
{"formula": "NbO2", "space_group": "I4_1/a", "property": "the elastic constants, and the bulk, shear and Young's moduli, in a hybrid", "method": {"name": "small strains in a hybrid, starting from the crystal as relaxed in r²SCAN0", "program": "dft", "run_in": "r²SCAN0", "as_run": ["The DFT code strained the relaxed crystal in r²SCAN0. Its stresses are corrected for a coarse k-mesh by runs of r²SCAN."], "in_general": "The crystal is strained slightly along each independent direction, in the hybrid that relaxed it and its own magnetic order. Each cell's atoms are relaxed on a coarse k-mesh, and r²SCAN's change of stress on a fine one corrects for that, except in a magnetic or correlated insulator, or where a strain nearly closes r²SCAN's gap. The moduli are Hill's means at 0 K. The DFT code relaxes the crystal and each strained cell's atoms, and gives the stresses. Our own scripts combine them and fit the constants."}, "notes": ["The DFT code strained the relaxed crystal in r²SCAN0. Its stresses are corrected for a coarse k-mesh by runs of r²SCAN."], "structure": {"origin_choice": 2, "cell": {"a": 13.687, "c": 5.917}, "sites": [["Nb", "16f", 0.1144, 0.125, 0.4731], ["Nb", "16f", 0.125, 0.3855, 0.2207], ["O", "16f", 0.0128, 0.3746, -0.0046], ["O", "16f", 0.0252, 0.3753, 0.5003], ["O", "16f", 0.1251, 0.0247, 0.7503], ["O", "16f", 0.1248, 0.0131, 0.2545]], "relaxed_in": "r²SCAN0", "starting_structure": "a measured one from the Crystallography Open Database"}, "values": {"bulk_modulus_in_GPa": 257, "shear_modulus_in_GPa": 107, "Young's_modulus_in_GPa": 282}, "notes_on_the_results": {"notes": ["Elastic constants in GPa (atoms relaxed under strains of about 1%, x along a and y in the plane of a and b): C₁₁ = 474, C₁₂ = 101, C₁₃ = 183, C₃₃ = 437, C₄₄ = 100, C₆₆ = 62.2, C₁₆ = −0.1.", "A polycrystal, by Hill's mean: bulk modulus 257 GPa, shear modulus 107 GPa, Young's modulus 282 GPa, Poisson's ratio 0.32.", "Held at the hybrid's lattice and not its own, and with its atoms relaxed, r²SCAN gives a bulk modulus of 260 GPa and a shear modulus of 91.9 GPa."]}, "run_times": {"this_calculation": ["r²SCAN relaxation in a fixed cell for the elastic constants, 5 runs (48 atoms, 160 k-points): from 68 s (6 steps) to 12 min (8 steps) on 16 vCPUs, summing to 28 min.", "r²SCAN0 relaxation in a fixed cell for the elastic constants, 4 runs (48 atoms, 3 k-points): from 27 s (5 steps) to 87 s (7 steps) on 16 vCPUs, summing to 3.1 min.", "r²SCAN single point for the elastic constants, 4 runs (48 atoms, 3 k-points): 8 s each on 4 vCPUs (AMD EPYC), summing to 32 s.", "r²SCAN single point for the elastic constants, 4 runs (48 atoms, 160 k-points): 27 to 43 s each on 16 vCPUs (AMD EPYC), summing to 2.5 min.", "Together these used 9.0 vCPU-hours."]}}